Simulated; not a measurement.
{"formula": "La3Zn22", "space_group": "I4_1/amd", "property": "core-level shift in X-ray photoemission", "of": {"line": "Zn 2p", "reference": "zinc, in space group 194"}, "method": {"name": "r²SCAN without spin–orbit coupling, with a core electron lifted to the Fermi level on one atom in a supercell of 50 atoms, and the valence electrons relaxed (ΔSCF). Our own script subtracts the reference crystal's result", "program": "VASP 6.6.1", "known_error": "In our tests on 43 lines of metals it missed the measured shifts by 0.3 eV on average, and Pd's and Pt's in intermetallics were about 0.6 too high."}, "notes": ["The sites of Zn are numbered as the structure lists them, and a value without a site is the mean over its atoms.", "A positive shift is a higher binding energy than the reference's. The initial-state part is from the level's depth in the ground state, and the screening part is positive where the hole is screened less well than in the reference. Satellites, vibrations and surfaces are left out.", "The level's depth is from the crystal's own cell, and the screening part from two runs of the supercell with the same settings, with the hole and without. There the hole's atom is a species of its own, and the others may have softer PAW files.", "The reference was calculated at its measured structure."], "values": {"binding_energy_from_the_fermi_level_eV": 1021.58, "binding_energy_shift_eV": -0.22, "initial_state_part_eV": -0.17, "screening_part_eV": -0.05, "binding_energy_from_the_fermi_level_by_site_eV": {"Zn1": 1021.74, "Zn2": 1021.5, "Zn3": 1021.61, "Zn4": 1021.58, "Zn5": 1021.57}, "binding_energy_shift_by_site_eV": {"Zn1": -0.06, "Zn2": -0.29, "Zn3": -0.19, "Zn4": -0.22, "Zn5": -0.23}, "initial_state_part_by_site_eV": {"Zn1": 0.06, "Zn2": -0.27, "Zn3": -0.12, "Zn4": -0.17, "Zn5": -0.2}, "screening_part_by_site_eV": {"Zn1": -0.12, "Zn2": -0.03, "Zn3": -0.07, "Zn4": -0.05, "Zn5": -0.03}, "counted_from": "the Fermi level", "reference_counted_from": "the Fermi level"}, "structure": {"origin_choice": 2, "cell": {"a": 8.87, "c": 21.203}, "sites": [["La", "4a", 0, 0.75, 0.125], ["La", "8e", 0, 0.25, 0.2532], ["Zn", "8c", 0, 0, 0], ["Zn", "16h", 0, 0.0217, 0.3773], ["Zn", "16h", 0, 0.1009, 0.7353], ["Zn", "16h", 0, 0.1039, 0.1154], ["Zn", "32i", 0.2336, 0.0059, 0.1886]], "relaxed_in": "r²SCAN", "starting_structure": "a calculated one from the Materials Project"}, "ground_state": {"method": "r²SCAN", "program": "our DFT code", "energy_above_hull_meV_per_atom": 0, "magnetic_order": "none"}, "run_times": {"this_property": ["VASP, r²SCAN ground state with its core levels, 2 runs: 24 s (2 atoms, 8,750 k-points) and 57 min (50 atoms, 147 k-points) on 16 vCPUs (AMD EPYC).", "VASP, r²SCAN ΔSCF core-level binding energy from a ground state and a core-hole run, 6 runs: from 4.3 min (36 atoms, 4×4×4 k-mesh) to 1.7 h (50 atoms, 32 k-points) on 16 vCPUs, summing to 3.8 h.", "Together these used 77 vCPU-hours.", "Its runs, timed or not, include those on its reference."]}}